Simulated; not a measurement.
{"formula": "Ba2MgZn2", "space_group": "C2/c", "property": "orbital make-up of the electronic states", "method": {"name": "r²SCAN, with Löwdin's projections of the states", "program": "our DFT code", "known_error": "In our tests on 61 crystals, our DFT code and VASP agreed within 0.05 eV on a centre and 1 point on a share nine times in ten, but another choice of orbitals often changes a share by 10 to 60% of itself, and typically moves a centre by 0.1 eV, or by 0.3 for an early metal's d and 0.7 for a metal's p."}, "notes": ["Our DFT code projects the states on free atoms' orbitals, made orthogonal by Löwdin's method, and our own script averages over energy, so counts and shares are approximate.", "A shell's centre is the mean energy of the middle 80% of its filled states, over all its element's atoms, and its marks are the means around their 10% and 90% points. Its count includes its share of the bonds, so a formally empty shell has one too.", "In our tests against measurement (in arXiv:1505.05245 and arXiv:2007.11150), r²SCAN put the d states of Zn and Cd 1.6 to 3.2 eV too high.", "Energies are from the Fermi level, and states are counted down to −17 eV. A shell may have gaps between its marks, so its centre is a mean and needn't be a level. Weight in a distant band can pull a mark far out, and the centre too.", "Densities of states are of both spins, and are converged to about 5%, except beside narrow peaks and in dips. Those at the Fermi level are averaged over about 0.1 eV, so beside a steep edge they take in its tail.", "The empty d shell of Ba is projected on for the shares, and not for the counts.", "The d shell of Ba is wide enough to take in part of the neighbours' states, so its weight at the Fermi level can be too high.", "These states are calculated without spin–orbit coupling, which would split Ba 5p."], "caution": "Some of these results are doubtful; see the notes after them.", "values": {"filled_shells": {"Ba 5p": {"electrons_per_atom": 6.0, "centre_eV": -14.17, "lower_mark_eV": -14.4, "upper_mark_eV": -14.0}, "Zn 3d": {"electrons_per_atom": 10.0, "centre_eV": -7.29, "lower_mark_eV": -7.5, "upper_mark_eV": -7.1}}, "states_at_the_fermi_level_per_eV_per_atom": 0.98, "mean_states_per_eV_per_atom_in_ranges_from_the_fermi_level": {"−1.5 to 0 eV": 0.59, "−0.3 to 0 eV": 0.83, "0 to 0.3 eV": 0.82, "0 to 1.5 eV": 0.9}, "shares_at_the_fermi_level_percent": {"Ba 5d": 58, "the rest": 42}, "states_at_the_fermi_level_per_eV_per_atom_of_its_element": {"Ba 5d": 1.41, "Zn 3d": 0.006}}, "structure": {"cell": {"a": 11.152, "b": 6.505, "c": 9.271, "beta": 104.22}, "sites": [["Ba", "8f", 0.1436, 0.1617, 0.1413], ["Mg", "4e", 0, 0.6269, 0.25], ["Zn", "8f", 0.1501, 0.3487, 0.4993]], "relaxed_in": "r²SCAN", "starting_structure": "a calculated one from the Alexandria database"}, "ground_state": {"method": "r²SCAN", "program": "our DFT code", "energy_above_hull_meV_per_atom": 36, "magnetic_order": "none"}, "notes_on_the_results": {"notes": ["Within 1.5 eV of the Fermi level the density of states, per eV and atom and averaged over about 0.1 eV, is highest (1.08) at +0.90 eV. Within 1.5 eV of the Fermi level it is lowest (0.26) at the lower end of that range.", "The rest of the states lies in shells that aren't named, such as most elements' outer s, or in no orbital, as between the atoms. At the Fermi level it is so large that the named shells are a poor description. Most metals' empty p shells aren't projected on, so their neighbours' counts and shares take in part of that weight."]}, "run_times": {"this_property": ["Our DFT code, r²SCAN single point with density of states, 2 runs (10 atoms, 196 k-points, 1,152-point k-mesh for the density of states): 50 to 51 s each on 16 vCPUs (AMD EPYC).", "Of these, the runs added for the analysis of the shells (methods run: r²SCAN) used 14 vCPU-minutes.", "Of these, the runs added for the analysis of the Fermi level (methods run: r²SCAN) used 13 vCPU-minutes.", "A calculation may also rest on runs that weren't added for it."]}}